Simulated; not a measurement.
{"formula": "Sc4RuPd", "space_group": "P4/mmm", "property": "electric field gradients and quadrupole couplings", "method": {"name": "r²SCAN", "program": "our DFT code", "known_error": "In our tests on 74 crystals, none a known magnet or with a U, 83 quadrupole couplings lay typically 10% from the measured ones, but small ones can be far off, and in four salts with nearly degenerate d orbitals Fe's Mössbauer splittings were mostly 1.6 to 3 times too large."}, "notes": ["The gradients are for atoms at rest. Vzz is the tensor's principal value of largest size. A coupling is the size of eQVzz/h, for the isotope's tabulated quadrupole moment Q (Stone, IAEA, INDC(NDS)-0833, 2021). A site's number counts its element's sites in the structure's order.", "The gradient at Pd is what is left of large parts that cancel. In our repeats of gradients over 0.3 × 10²¹ V/m² that passed our other checks, our DFT code's and VASP's sizes differed by over a quarter at 3 of 36 sites of Pd and 12 of 55 of Pt.", "The gradients are those of the magnetic state, whose order, uneven filling of the orbitals or slight distortion can give a site a gradient or an asymmetry that the structure's symmetry forbids. Where it makes a site's atoms differ, the largest is given. An NQR line leaves out the hyperfine field of that order, which would split it.", "The remaining notes are on the crystal's structure and ground state.", "r²SCAN can give a metal moments that are too large, or that the real one lacks, and can choose the wrong order."], "caution": "Some of these results are doubtful; see the notes after them.", "values": {"sites": {"Sc1": {"Vzz_1e21_V_per_m2": 1.36, "asymmetry": 0.0, "Vzz_axis": "along c", "isotope": "45Sc", "quadrupole_coupling_size_MHz": 7.21, "highest_NQR_line_MHz": 1.55}, "Sc2": {"Vzz_1e21_V_per_m2": 1.17, "asymmetry": 0.0, "Vzz_axis": "along c (towards a neighbouring Sc)", "isotope": "45Sc", "quadrupole_coupling_size_MHz": 6.21, "highest_NQR_line_MHz": 1.33}, "Ru": {"Vzz_1e21_V_per_m2": 3.94, "asymmetry": 0.0, "isotope": "101Ru", "quadrupole_coupling_size_MHz": 43.9, "highest_NQR_line_MHz": 13.2}, "Pd": {"Vzz_1e21_V_per_m2": -2.34, "asymmetry": 0.0, "isotope": "105Pd", "quadrupole_coupling_size_MHz": 37.3, "highest_NQR_line_MHz": 11.2}}}, "structure": {"cell": {"a": 3.298, "c": 10.89}, "sites": [["Sc", "2g", 0, 0, 0.3522], ["Sc", "2h", 0.5, 0.5, 0.1375], ["Ru", "1a", 0, 0, 0], ["Pd", "1d", 0.5, 0.5, 0.5]], "relaxed_in": "r²SCAN", "starting_structure": "a calculated one from the Alexandria database"}, "ground_state": {"method": "r²SCAN", "program": "our DFT code", "energy_above_hull_meV_per_atom": 72, "magnetic_order": "antiferromagnetic", "kind_of_order_is_decided_in_this_method": false}, "notes_on_the_results": {"notes": ["At Ru and Pd, a coarser mesh of k-points may change the gradient by up to a quarter, or by 0.04 × 10²¹ V/m² where it is small.", "The remaining notes are on the crystal's structure and ground state.", "The magnetic order is undecided, since the lowest states are too close to rank with confidence."]}, "run_times": {"this_property": ["Our DFT code, r²SCAN single point with electric field gradients, 2 runs (12 atoms, spin-polarised): 23 s (484 k-points) and 45 s (784 k-points) on 16 vCPUs (AMD EPYC)."]}}